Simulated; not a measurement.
{"formula": "YZrFe4", "space_group": "F-43m", "property": "plasma frequency and Fermi velocity", "method": {"name": "r²SCAN", "program": "The DFT code and BoltzTraP2 26.3.1", "known_error": "In our tests on 28 metals, its plasma frequencies missed the measured ones by 13% in the median and were mostly too high, most of all in the magnets Fe and FeSn, at 1.7 and 2.6 times the measured."}, "notes": ["BoltzTraP2 interpolated the bands from 84 irreducible k-points. The sums over the Fermi surface are at 300 K, without spin–orbit coupling. The plasma frequency is Drude's, unscreened. All electrons are taken to have one mean free path λ, which isn't calculated. Correlations that make electrons heavier are left out.", "These are the figures of the magnetic order that is given, and can change much with that order.", "The remaining notes are on the crystal's structure and ground state.", "r²SCAN puts the magnetic metals Cr, Fe and Co too low in energy beside many of their compounds, so one that has been made can seem unstable, most of all where that element is among its competing phases.", "r²SCAN can give a metal moments that are too large, or that the real one lacks, and can choose the wrong order."], "values": {"plasma_frequency_eV": 2.86, "rms_fermi_velocity_1e5_m_per_s": 3.86, "resistivity_times_mean_free_path_1e-16_ohm_m2": 27.2, "spin_polarisation_of_current_percent": 57}, "structure": {"cell": {"a": 7.231}, "sites": [["Y", "4a", 0, 0, 0], ["Zr", "4c", 0.25, 0.25, 0.25], ["Fe", "16e", 0.625, 0.625, 0.625]], "relaxed_in": "r²SCAN", "starting_structure": "a calculated one from the Materials Project"}, "ground_state": {"method": "r²SCAN", "program": "dft", "energy_above_hull_meV_per_atom": 34, "magnetic_order": "ferrimagnetic"}, "notes_on_the_results": {"notes": ["The mean plasma frequency is 2.54 eV for the majority spin and 1.33 eV for the minority spin, which add in squares. In these sums the two spins have 0.13 and 0.20 states per eV and atom, with root-mean-square velocities of 5.47 and 2.29 × 10⁵ m/s. With one relaxation time, the current's spin polarisation is 57%, in favour of the majority spin."]}, "run_times": {"this_property": ["r²SCAN single point with band energies, 2 runs (6 atoms, 1,024 k-points, spin-polarised): 19 s (bands at 35 k-points) and 30 s (bands at 84 k-points) on 4 vCPUs (AMD EPYC).", "r²SCAN single point with band energies (6 atoms, 1,024 k-points, bands at 320 k-points, spin-polarised): 18 s on 16 vCPUs (AMD EPYC).", "BoltzTraP2, band interpolation and Boltzmann transport, 2 runs (6 atoms, 10 bands): 7 s (35 irreducible k-points) and 9 s (84 irreducible k-points) on 4 vCPUs (AMD EPYC).", "Together these used 9.1 vCPU-minutes."]}}